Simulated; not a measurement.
{"formula": "ScSnO2F", "space_group": "P4mm", "property": "orbital make-up of the electronic states", "method": {"name": "r²SCAN, with Löwdin's projections of the states", "program": "our DFT code", "known_error": "In our tests on 61 crystals, our DFT code and VASP agreed within 0.05 eV on a centre and 1 point on a share nine times in ten, but another choice of orbitals often changes a share by 10 to 60% of itself, and typically moves a centre by 0.1 eV, or by 0.3 for an early metal's d and 0.7 for a metal's p."}, "notes": ["Our DFT code projects the states on free atoms' orbitals, made orthogonal by Löwdin's method, and our own script averages over energy, so counts and shares are approximate.", "A shell's centre is the mean energy of the middle 80% of its filled states, over all its element's atoms, and its marks are the means around their 10% and 90% points. Its count includes its share of the bonds, so a formally empty shell has one too.", "What a shell has below the lowest energy that is counted, as in the 2s bands of N, O and F, is left out, so its count can be short.", "Energies are from the valence-band top, and states are counted down to −12 eV, or −17 for Sn 5s. A shell may have gaps between its marks, so its centre is a mean and needn't be a level. Weight in a distant band can pull a mark far out, and the centre too.", "The shares of the highest filled and the lowest empty state are means over any states that are degenerate with them. Those within 0.3 eV can differ, since a flatter band nearby can outweigh that state.", "The rest of the states lies in shells that aren't named, such as most elements' outer s, or in no orbital, as between the atoms. Most metals' empty p shells aren't projected on, so their neighbours' counts and shares take in part of that weight.", "The d shell of Sc is wide enough to take in part of the neighbours' states, so its weight in the filled states can be too high.", "These states are calculated without spin–orbit coupling, which would split Sn 5p.", "The remaining notes are on the crystal's structure and ground state.", "The gap in r²SCAN is typically 20 to 30% too narrow, by our tests."], "values": {"filled_shells": {"Sc 3d": {"electrons_per_atom": 1.1, "centre_eV": -4.03, "lower_mark_eV": -6.1, "upper_mark_eV": -2.1}, "Sn 5s": {"electrons_per_atom": 1.6, "centre_eV": -3.76, "lower_mark_eV": -7.1, "upper_mark_eV": -0.3}, "Sn 5p": {"electrons_per_atom": 1.1, "centre_eV": -3.13, "lower_mark_eV": -5.3, "upper_mark_eV": -0.4}, "O 2p": {"electrons_per_atom": 5.0, "centre_eV": -3.24, "lower_mark_eV": -5.6, "upper_mark_eV": -1.6}, "F 2p": {"electrons_per_atom": 5.6, "centre_eV": -4.8, "lower_mark_eV": -5.7, "upper_mark_eV": -3.4}}, "shares_within_0.3_eV_of_the_valence_band_top_percent": {"Sn 5s": 37, "O 2p": 36, "Sn 5p": 17, "F 2p": 6, "Sc 3d": 2, "the rest": 2}, "shares_within_0.3_eV_of_the_conduction_band_bottom_percent": {"Sn 5p": 69, "Sn 5s": 4, "O 2p": 3, "Sc 3d": 1, "F 2p": 1, "the rest": 21}, "shares_of_the_highest_filled_state_percent": {"Sn 5s": 39, "O 2p": 37, "Sn 5p": 18, "F 2p": 5, "Sc 3d": 1, "the rest": 1}, "shares_of_the_lowest_empty_state_percent": {"Sn 5p": 72, "Sn 5s": 3, "O 2p": 1, "Sc 3d": 1, "F 2p": 1, "the rest": 22}}, "structure": {"cell": {"a": 3.947, "c": 4.719}, "sites": [["Sc", "1a", 0, 0, 0], ["Sn", "1b", 0.5, 0.5, 0.3815], ["O", "2c", 0.5, 0, 0.1313], ["F", "1a", 0, 0, 0.5843]], "relaxed_in": "r²SCAN", "starting_structure": "a calculated one from the Open Quantum Materials Database"}, "ground_state": {"method": "r²SCAN", "program": "our DFT code", "energy_above_hull_meV_per_atom": 128, "magnetic_order": "none"}, "run_times": {"this_property": ["Our DFT code, r²SCAN single point with density of states (5 atoms, 294 k-points, 2,352-point k-mesh for the density of states): 26 s on 4 vCPUs (AMD EPYC)."]}}